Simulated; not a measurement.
{"formula": "Tl2Sr3O6", "space_group": "Pbam", "property": "Bader charges", "method": {"name": "r²SCAN, with Bader's analysis of the density", "program": "our DFT code", "known_error": "In our tests on over 100 crystals, our DFT code's and VASP's mean charges of an element differed by 0.01 e in the median, and by about 0.3 e at most, in perchlorates, where our DFT code's match a calculation with all the electrons."}, "notes": ["Sites are numbered by element in the order of the structure's list, and are given only where an element's atoms differ by 0.05 e or more.", "A Bader charge is not an oxidation state: in a salt it's usually smaller, and in an alloy it also counts how the atoms share the space.", "Our own script averages the atoms' charges, and gives any maximum of the density on a bond between two like atoms of a non-metal or metalloid to those atoms.", "The values leave out spin–orbit coupling.", "The remaining notes are on the crystal's structure and ground state.", "The gap in r²SCAN is typically 20 to 30% too narrow, by our tests."], "structure": {"cell": {"a": 11.902, "b": 16.974, "c": 3.487}, "sites": [["Tl", "4g", 0.0915, 0.1458, 0], ["Tl", "4g", 0.1321, 0.5417, 0], ["Sr", "4h", 0.0948, 0.3524, 0.5], ["Sr", "4h", 0.1335, 0.9574, 0.5], ["Sr", "4h", 0.1754, 0.7259, 0.5], ["O", "2a", 0, 0, 0], ["O", "2d", 0, 0.5, 0.5], ["O", "4g", 0.0628, 0.6533, 0], ["O", "4g", 0.1846, 0.2601, 0], ["O", "4g", 0.2122, 0.4337, 0], ["O", "4h", 0.0254, 0.8295, 0.5], ["O", "4h", 0.2123, 0.0957, 0.5]], "relaxed_in": "r²SCAN", "starting_structure": "a calculated one from the Materials Project"}, "values": {"mean_charges_e": {"Tl": 1.43, "Sr": 1.59, "O": -1.27}, "charges_of_unlike_sites_e": {"O1": -1.38, "O2": -1.26, "O3": -1.25, "O4": -1.35, "O5": -1.25, "O6": -1.23, "O7": -1.23}, "mean_basin_volumes_Å3": {"Tl": 17.3, "Sr": 16.7, "O": 15.3}}, "ground_state": {"method": "r²SCAN", "program": "our DFT code", "energy_above_hull_meV_per_atom": 5, "magnetic_order": "none"}, "run_times": {"this_property": ["Our DFT code, r²SCAN single point with Bader charges (44 atoms, 72 k-points): 33 s on 16 vCPUs (AMD EPYC)."]}}